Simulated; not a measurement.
{"formula": "La3UO6Cl3", "space_group": "P6_3/m", "property": "large polarons", "method": {"name": "r²SCAN, by Fröhlich's model and Feynman's solution of it, from the band masses, the Born charges and the vibrations at Γ", "program": "dft", "known_error": "In our tests on six simple semiconductors and halides, the electrons' coupling lay within 20% of the value that follows from measurements in five (listed by Devreese, arXiv:cond-mat/0004497) and was half of it in CuCl (whose measured phonon we took from memory), and holes, edges of d or f bands and compounds of Pb, Bi or Po weren't tested."}, "notes": ["Spin–orbit coupling is left out. Where an edge is made of the levels of U, other than s levels, it can change that carrier's mass severalfold, and the other values change with the mass.", "Masses are in electron masses, at the polar phonons' energy from each band edge, and α is the Fröhlich coupling. The model leaves out short-range forces, which can trap a carrier whatever its α.", "The remaining notes are on the crystal's structure and ground state.", "Where empty 5f levels set the gap, that in r²SCAN can be far narrower than a hybrid functional's, and we haven't tested it against measurement.", "With spin–orbit coupling a gap in r²SCAN is usually too narrow, so it needn't be nearer the real one than the gap without."], "structure": {"cell": {"a": 9.564, "c": 5.632}, "sites": [["La", "6h", 0.405, 0.0898, 0.25], ["U", "2c", "1/3", "2/3", 0.25], ["O", "12i", 0.1531, 0.5193, 0.0095], ["Cl", "6h", 0.0578, 0.8075, 0.25]], "relaxed_in": "r²SCAN", "starting_structure": "a calculated one from the Materials Project"}, "values": {"electron_frohlich_coupling": 6.75, "electron_polaron_binding_meV": null, "electron_polaron_mass_m_e": null, "hole_frohlich_coupling": 3.74, "hole_polaron_binding_meV": 182, "hole_polaron_mass_m_e": 3.6, "mean_longitudinal_polar_phonon_meV": 46}, "ground_state": {"method": "r²SCAN", "program": "dft", "energy_above_hull_meV_per_atom": 0, "magnetic_order": "none"}, "notes_on_the_results": {"notes": ["ε∞ is 4.62 and ε₀ is 21.1, and 1/ε∞ − 1/ε₀, as a mean over directions, is 0.169. The longitudinal polar modes that screen most lie between 21 and 73 meV. One mean stands for them only roughly.", "Electrons, at Γ: the conductivity mass is 5.6, and α uses ⟨√m⟩² = 5.0. Summed over the polar modes, α is 6.75, and with a mean phonon of 46 meV the length √(ħ/2mω) is 4.0 Å. The polaron is bound by 358 meV, and its mass is 87. The polaron's binding and mass count as no value, since so strongly coupled a carrier may well trap itself and hop, which a large polaron's model doesn't describe.", "Holes, at Γ: the conductivity mass is 1.5, and α uses ⟨√m⟩² = 1.5. Summed over the polar modes, α is 3.74, and with a mean phonon of 46 meV the length √(ħ/2mω) is 7.3 Å. The polaron is bound by 182 meV, and its mass is 3.6."]}, "run_times": {"this_property": ["r²SCAN DFPT Γ-point phonons, permittivity and Born charges with their ground state (26 atoms, 45 k-points, 96-point k-mesh for the field's response in a reduced basis): 17 min on 16 vCPUs (Intel Xeon).", "r²SCAN single point with band energies (26 atoms, 36 k-points, bands at 49 k-points): 22 s on 16 vCPUs (Intel Xeon).", "Together these used 4.7 vCPU-hours."]}}